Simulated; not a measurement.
{"formula": "Ru2TiGe", "space_group": "Fm-3m", "property": "relaxed structure and ground state", "method": {"name": "revPBE", "program": "dft", "in_general": "The crystal is relaxed with density functional theory in a plane-wave PAW code, using revPBE, a GGA functional, with spin. DFT starts from a learned potential's guess (PET-MAD or PET-OMat) where that lies near the starting structure, and from the starting structure too where the guess goes far. A few collinear magnetic orders are tried wherever a moment survives, and the relaxation keeps the starting symmetry unless such an order lowers it. All this is at 0 K, for perfectly ordered crystals, without zero-point energy, spin–orbit coupling, a Hubbard U or long-range dispersion forces."}, "structure": {"cell": {"a": 6.106}, "sites": [["Ru", "8c", 0.25, 0.25, 0.25], ["Ti", "4a", 0, 0, 0], ["Ge", "4b", 0.5, 0.5, 0.5]], "relaxed_in": "revPBE", "starting_structure": "a calculated one from the Materials Cloud three-dimensional crystals database, as copied in the data set Massive Atomic Diversity", "before_relaxation": {"space_group": "Fm-3m", "cell": {"a": 6.007}, "sites": [["Ru", "8c", 0.25, 0.25, 0.25], ["Ti", "4a", 0, 0, 0], ["Ge", "4b", 0.5, 0.5, 0.5]]}}, "values": {"volume_Å3_per_atom": 14.23, "density_g_per_cm3": 9.41, "formation_energy_eV_per_atom": -0.668, "band_gap_eV": 0.0, "magnetic_order": "none"}, "notes_on_the_results": {"notes": ["Relaxed Ru₂TiGe: space group Fm-3m, 4 atoms in the primitive cell, 14.23 Å³ per atom, 9.41 g/cm³", "Neighbours: Ru has 4 Ti at 2.64 Å, 4 Ge at 2.64 Å and 6 Ru at 3.05 Å. Ti has 8 Ru at 2.64 Å and 6 Ge at 3.05 Å. Ge has 8 Ru at 2.64 Å and 6 Ti at 3.05 Å.", "Formation energy: −0.668 eV per atom, from hcp Ru (space group P6_3/mmc), hcp Ti (space group P6_3/mmc) and Ge (space group Fd-3m).", "Magnetism: no moments. No lower state came from starting with parallel spins.", "Band gap (revPBE): none, as the valence and conduction bands overlap, by at least 0.07 eV. The density of states at the Fermi level, averaged over about 0.1 eV, is 0.02 per eV per atom."]}, "run_times": {"this_calculation": ["revPBE single point, 4 runs (4 atoms): from 3 s (6×6×6 k-mesh, spin-polarised) to 3 s (8×8×8 k-mesh, spin-polarised, light settings) on 4 vCPUs (AMD EPYC), summing to 12 s.", "revPBE relaxation, 2 runs (4 atoms): 3 s (9×9×9 k-mesh, 5 steps) and 7 s (16×16×16 k-mesh, 4 steps) on 4 vCPUs (AMD EPYC).", "revPBE single point with band energies, 3 runs (4 atoms, 9×9×9 k-mesh): from 3 s (bands at 5 k-points) to 5 s (bands at 413 k-points) on 4 vCPUs (AMD EPYC), summing to 12 s.", "Together these used 2.3 vCPU-minutes."]}}